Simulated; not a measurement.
{"formula": "CaLaCrMoO6", "space_group": "Pc", "property": "orbital make-up of the electronic states", "method": {"name": "r²SCAN+U (U = 1 eV on Cr and 2.7 eV on Mo), with Löwdin's projections of the states", "program": "our DFT code", "known_error": "In our tests on eleven compounds of Cr to Ni, VASP's U, which acts on other orbitals than our DFT code's, gave the d states 1 to 9 points more of the valence edge, in one made the lowest empty state another band's, and moved the d states' centre up by up to 0.4 eV and the anion's p down by up to 0.6 in the five where those were compared, while another choice of orbitals often changes a share by 10 to 60% of itself."}, "notes": ["Our DFT code projects the states on free atoms' orbitals, made orthogonal by Löwdin's method, and our own script averages over energy, so counts and shares are approximate.", "A shell's centre is the mean energy of the middle 80% of its filled states, over all its element's atoms, and its marks are the means around their 10% and 90% points. Its count includes its share of the bonds, so a formally empty shell has one too.", "What a shell has below the lowest energy that is counted, as in the 2s bands of N, O and F, is left out, so its count can be short.", "Energies are from the valence-band top, and states are counted down to −12 eV. A shell may have gaps between its marks, so its centre is a mean and needn't be a level. Weight in a distant band can pull a mark far out, and the centre too.", "The U lowers the filled states of the shell that it acts on and raises the empty ones, so these figures depend on its size.", "The shares of the highest filled and the lowest empty state are means over any states that are degenerate with them. Those within 0.3 eV can differ, since a flatter band nearby can outweigh that state.", "The rest of the states lies in shells that aren't named, such as most elements' outer s, or in no orbital, as between the atoms. Most metals' empty p shells aren't projected on, so their neighbours' counts and shares take in part of that weight.", "The empty d shell of Ca is projected on for the shares, and not for the counts.", "The d shells of Ca and La are wide enough to take in part of the neighbours' states, so their weight in the filled states can be too high.", "The f shell of La is empty in the free atom, so its count is mixed in from other states, and its weight in the filled states depends much on the projection.", "The remaining notes are on the crystal's structure and ground state.", "The gap in r²SCAN+U may be too narrow, but a U on Mo or W can also open a gap in a crystal that is really a metal.", "r²SCAN+U can choose the wrong magnetic order, or give one to a crystal that really has none."], "caution": "The crystal's structure or ground state is in some doubt; see the notes after the results.", "structure": {"cell": {"a": 5.518, "b": 5.595, "c": 9.573, "beta": 125.93}, "sites": [["Ca", "2a", 0, 0.2031, 0], ["La", "2a", 0.4812, 0.286, 0.5042], ["Cr", "2a", 0.7375, 0.2502, 0.2511], ["Mo", "2a", 0.2393, 0.2497, 0.7524], ["O", "2a", 0.0643, 0.0364, 0.2905], ["O", "2a", 0.402, 0.4585, 0.2086], ["O", "2a", 0.4889, 0.0307, 0.7067], ["O", "2a", 0.5761, 0.2661, 1.0029], ["O", "2a", 0.9111, 0.2274, 0.4996], ["O", "2a", 0.9853, 0.4639, 0.7997]], "relaxed_in": "r²SCAN+U (U = 1 eV on Cr and 2.7 eV on Mo)", "starting_structure": "a calculated one from the Materials Project"}, "values": {"filled_shells": {"La 5d": {"electrons_per_atom": 1.2, "centre_eV": -4.36, "lower_mark_eV": -6.0, "upper_mark_eV": -2.1}, "La 4f": {"electrons_per_atom": 0.2, "centre_eV": -3.23, "lower_mark_eV": -5.3, "upper_mark_eV": -1.1}, "Cr 3d": {"electrons_per_atom": 4.1, "centre_eV": -2.96, "lower_mark_eV": -5.7, "upper_mark_eV": -0.9}, "Mo 4d": {"electrons_per_atom": 3.8, "centre_eV": -4.1, "lower_mark_eV": -6.3, "upper_mark_eV": -0.3}, "O 2p": {"electrons_per_atom": 5.0, "centre_eV": -3.89, "lower_mark_eV": -5.9, "upper_mark_eV": -2.0}}, "shares_within_0.3_eV_of_the_valence_band_top_percent": {"Mo 4d": 48, "O 2p": 44, "La 5d": 2, "Cr 3d": 1, "Ca 3d": 1, "La 4f": 1, "the rest": 2}, "shares_within_0.3_eV_of_the_conduction_band_bottom_percent": {"Mo 4d": 65, "O 2p": 23, "Cr 3d": 5, "La 5d": 2, "La 4f": 2, "Ca 3d": 1, "the rest": 3}, "shares_of_the_highest_filled_state_percent": {"O 2p": 47, "Mo 4d": 47, "La 5d": 1, "Cr 3d": 1, "Ca 3d": 1, "La 4f": 1, "the rest": 2}, "shares_of_the_lowest_empty_state_percent": {"Mo 4d": 66, "O 2p": 20, "Cr 3d": 8, "La 4f": 1, "La 5d": 1, "Ca 3d": 1, "the rest": 3}, "other_spins_edge_below_the_valence_band_top_eV": 0.69, "other_spins_edge_above_the_conduction_band_bottom_eV": 0.45, "top_and_bottom_have_opposite_spins": false}, "ground_state": {"method": "r²SCAN+U", "program": "our DFT code", "energy_above_hull_meV_per_atom": 19, "magnetic_order": "ferrimagnetic"}, "notes_on_the_results": {"notes": ["The remaining notes are on the crystal's structure and ground state.", "The electrons with a U may settle in several states, and this is the lowest that a search found in this cell."]}, "run_times": {"this_property": ["Our DFT code, r²SCAN+U single point with density of states, 2 runs (20 atoms, 100 k-points, 700-point k-mesh for the density of states, spin-polarised): 2.7 to 2.9 min each on 16 vCPUs (AMD EPYC).", "Of these, the runs added for the analysis of the shells (methods run: r²SCAN+U) used 44 vCPU-minutes.", "Of these, the runs added for the analysis of the band edges (methods run: r²SCAN+U) used 47 vCPU-minutes.", "A calculation may also rest on runs that weren't added for it."]}}